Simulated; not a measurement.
{"formula": "BaCaFe4O7", "space_group": "Cc", "property": "spontaneous polarisation and its reversal", "method": {"name": "r²SCAN+U (U = 2.5 eV on Fe), with a search for a non-polar structure from which the Berry phase could be followed, at 0 K", "program": "The DFT code, with our own scripts for that search", "known_error": "The search can miss a real ferroelectric, as in our tests it did NaNO₂, which reverses by turning its groups."}, "notes": ["The remaining notes are on the crystal's structure and ground state.", "In our tests on oxides, the gap in r²SCAN with a U missed measured ones by 0.5 eV on average, and was about as often too wide as too narrow.", "r²SCAN+U can choose the wrong magnetic order, or give one to a crystal that really has none.", "With a U, an order of the d orbitals can distort a crystal far more than it really does."], "caution": "The crystal's structure or ground state is in some doubt; see the notes after the results.", "structure": {"cell": {"a": 6.433, "b": 10.957, "c": 10.348, "beta": 91.28}, "sites": [["Ba", "4a", 0, 0.1693, 0], ["Ca", "4a", 0.0056, 0.1697, 0.624], ["Fe", "4a", 0.0089, 0.4933, 0.5615], ["Fe", "4a", 0.2656, 0.0868, 0.3144], ["Fe", "4a", 0.2804, 0.4255, 0.8165], ["Fe", "4a", 0.4738, 0.1828, 0.809], ["O", "4a", 0.002, 0.5, 0.2454], ["O", "4a", 0.0421, 0.0166, 0.7771], ["O", "4a", 0.2453, 0.2444, 0.2493], ["O", "4a", 0.269, 0.4592, 0.0025], ["O", "4a", 0.277, 0.2822, 0.7117], ["O", "4a", 0.3046, 0.1023, 0.495], ["O", "4a", 0.4302, 0.1578, 0.9912]], "relaxed_in": "r²SCAN+U (U = 2.5 eV on Fe)", "starting_structure": "a calculated one from the Open Quantum Materials Database"}, "values": {"spontaneous_polarisation_μC_per_cm2": null, "switching_barrier_upper_bound_meV_per_atom": null, "polar_well_depth_upper_bound_meV_per_atom": null, "ideal_switching_field_upper_bound_MV_per_cm": null}, "ground_state": {"method": "r²SCAN+U", "program": "dft", "energy_above_hull_meV_per_atom": 23, "magnetic_order": "antiferromagnetic"}, "notes_on_the_results": {"notes": ["No polarisation is given. It would be the change from a non-polar structure that lies halfway between the crystal and a copy with its whole polarisation reversed. No such structure was found in the crystal's own cell that the atoms could reach by moving directly, without colliding. A non-polar structure that leads to no such copy may still lie nearby. Each atom is taken straight to a nearby place of its kind in the reversed copy, so routes on which a group turns far, and most on which layers slide, aren't tried. Nor are those in which spins turn over, or electrons hop between atoms.", "The remaining notes are on the crystal's structure and ground state.", "The crystal's relaxation began in space group P31c with 26 atoms in the primitive cell, and didn't keep that symmetry.", "Started from a learned potential's guess instead, DFT relaxes the crystal into another form, with space group Cc and 13.99 Å³ per atom, which is 3 meV per atom lower.", "The lowest calculated mixture of competing phases rests on the fitted energy of Fe, with which that metal's compounds are usually off by 0.1 eV for each of its atoms, and seldom by over 0.3. Alloys and other metal-rich compounds of Fe are left out in r²SCAN+U, and one of them might lower the mixture."]}}